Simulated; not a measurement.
{"formula": "Sc2Zr3Ni2", "space_group": "C2/m", "property": "relaxed structure and formation energy", "method": {"name": "r²SCAN", "program": "dft", "known_error": "On alloys and other crystals with few anions or none in our tests, it missed measured formation enthalpies by 0.05 eV per atom and volumes by 1.5% on average. Its competing phases and elements may have used any of our builds. Put on one zero, their energies agreed within 0.13 meV per atom in nine of ten, but about one magnetic run in fifty ended in another state."}, "notes": ["A learned potential took the relaxation's first steps, and DFT finished it. No distortion of lower symmetry was looked for, except any that an order of spins or orbitals brings, so the crystal may be unstable against one.", "The hull is built from a list of measured and predicted phases of these elements, in the same method. Most of those were relaxed by a learned potential and then loosely by DFT, which in a few left the potential's cell as it was.", "In our tests the cohesive energies of 22 transition metals missed by 0.4 eV per atom on average, and a compound carries its elements' errors in proportion.", "The states at the Fermi level are averaged over about 0.1 eV.", "A label such as Zr1 counts that element's sites, in the structure's order.", "The formation energy is relative to hcp Sc (ferromagnetic in r²SCAN, unlike the real metal; the moments lower that metal by about 40 meV per Sc atom), ω-Zr (lower in r²SCAN than its usual form) and ferromagnetic fcc Ni.", "Our list of phases has no other structure of this formula, so none was compared."], "structure": {"cell": {"a": 11.09, "b": 3.299, "c": 8.179, "beta": 112.37}, "sites": [["Sc", "4i", 0.3433, 0, 0.1939], ["Zr", "2a", 0, 0, 0], ["Zr", "4i", 0.115, 0, 0.4383], ["Ni", "4i", 0.3408, 0, 0.7812]], "relaxed_in": "r²SCAN", "before_relaxation": {"source": "a calculated one from the Alexandria database", "space_group": "C2/m", "cell": {"a": 11.038, "b": 3.325, "c": 8.218, "beta": 112.35}, "sites": [["Sc", "4i", 0.3451, 0, 0.1942], ["Zr", "2a", 0, 0, 0], ["Zr", "4i", 0.1155, 0, 0.4412], ["Ni", "4i", 0.3392, 0, 0.781]]}}, "values": {"formation_energy_eV_per_atom": -0.241, "energy_above_hull_meV_per_atom": 66, "cohesive_energy_eV_per_atom": 5.16, "band_gap_eV": 0.0, "states_at_fermi_level_per_eV_per_atom": 1.01, "unenhanced_sommerfeld_coefficient_mJ_per_K2_per_mol_of_atoms": 2.38, "density_g_per_cm3": 5.77, "volume_Å3_per_atom": 19.76, "magnetic_order": "none", "dimensions_of_bonding": 3, "is_polar": false, "nearest_neighbours_Å": {"Zr–Ni": 2.58, "Sc–Ni": 2.69}, "neighbours": {"Sc": "4 Ni (2 at 2.69, 1 at 3.37 and 1 at 3.43 Å, the nearest two 76° apart), 7 Zr at 3.22 to 3.52 Å and 4 Sc (2 at 3.30 and 2 at 3.47 Å)", "Zr1": "4 Ni at 2.58 Å, 6 Sc (4 at 3.22 and 2 at 3.52 Å) and 4 Zr (2 at 3.30 and 2 at 3.32 Å)", "Zr2": "3 Ni (2 at 2.62 and 1 at 2.96 Å, the nearest two 78° apart), 6 Zr at 3.08 to 3.32 Å and 4 Sc (2 at 3.30 and 2 at 3.35 Å)", "Ni": "5 Zr (2 at 2.58, 2 at 2.62 and 1 at 2.96 Å), 4 Sc (2 at 2.69, 1 at 3.37 and 1 at 3.43 Å) and 2 Ni at 3.30 Å"}, "lowest_mixture_of_other_formulas": [{"formula": "ScZrNi", "space_group": "Pnma", "share_of_atoms": 0.804, "formation_energy_eV_per_atom": -0.357, "structure_is_by_analogy": true}, {"formula": "ScZr8", "space_group": "P6/mmm", "share_of_atoms": 0.161, "formation_energy_eV_per_atom": -0.02, "structure_is_by_analogy": true}, {"formula": "ZrNi", "space_group": "Cmcm", "share_of_atoms": 0.036, "formation_energy_eV_per_atom": -0.456, "structure_is_from": "the Materials Project"}], "energy_above_that_mixture_meV_per_atom": 66}, "notes_on_the_results": {"notes": ["No lower state came from starting with parallel or opposed spins."]}, "run_times": {"relaxation_and_ground_state": ["The learned potential PET-OMat, first guess at the structure, which DFT may not use (7 atoms): 9 s on 4 vCPUs (AMD EPYC).", "r²SCAN single point, 15 runs (7 atoms): from 11 s (288 k-points, light settings) to 53 s (288 k-points, spin-polarised, light settings) on 4 vCPUs (AMD EPYC), summing to 7.0 min.", "r²SCAN single point, 5 runs: from 11 s (7 atoms, 735 k-points) to 27 s (14 atoms, 144 k-points, spin-polarised, light settings) on 16 vCPUs (AMD EPYC), summing to 99 s.", "r²SCAN relaxation (7 atoms, 288 k-points, 6 steps): 13 s on 16 vCPUs (AMD EPYC).", "r²SCAN single point with band energies (7 atoms, 400 k-points, bands at 451 k-points): 11 s on 16 vCPUs (AMD EPYC).", "Together these used 62 vCPU-minutes."]}}